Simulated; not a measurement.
{"formula": "C7H7CuINO2", "space_group": "P2_1/c", "property": "refractive index and optical absorption", "method": {"name": "r²SCAN+rVV10 by independent particles, moved to HSE06's gap, without excitons, local fields, phonons or spin–orbit coupling", "program": "dft", "known_error": "In our tests on 54 crystals with direct gaps over 1.2 eV, it missed the refractive index measured below the gap by 3% on average, while Abbe numbers were about a quarter too high, and absorption near the edge was often only half the measured."}, "notes": ["Local fields would lower the index and the absorption most for light polarised perpendicular to its chains. If p, d or f levels of I form a band edge, spin–orbit coupling mixes them, which can brighten a weak or forbidden transition, though not one that parity forbids, and can shrink the spread between polarisations.", "The onsets share the error of HSE06's gap. In our tests on 80 compounds of Cu or Ag, HSE06 missed the measured gap by 0.35 eV on average, and was usually too narrow.", "The remaining notes are on the crystal's structure and ground state.", "r²SCAN binds monovalent Cu in halides too weakly against divalent Cu and the metal, by 0.3 to 0.5 eV for each Cu atom in our tests against measurement. So it makes the real CuCl, CuBr and CuI unstable, and halides with less Cu too stable.", "r²SCAN+rVV10 puts Cu's and Ag's filled d levels too high, so such a compound's gap is typically 0.6 to 1.1 eV too narrow, and can close."], "caution": "Some of these results are doubtful; see the notes after them.", "values": {"refractive_index_at_long_wavelengths": 1.91, "electronic_permittivity": 3.63, "refractive_index_at_589_nm": 2.02, "refractive_index_at_589_nm_by_polarisation": {"at 21° from a": 1.88, "at 19° from c": 2.05, "along b": 2.11}, "birefringence_at_long_wavelengths": 0.171, "birefringence_at_589_nm": 0.229, "abbe_number": null, "onset_of_direct_absorption_at_1_per_μm_eV": 2.03, "onset_above_band_gap_eV": 0.06, "onset_of_direct_absorption_at_10_per_μm_eV": 4.73, "direct_absorption_at_589_nm_per_μm": 0.87, "efficiency_of_an_ideal_solar_cell_0.5_μm_thick_by_direct_absorption_percent": 17.9}, "structure": {"cell": {"a": 4.029, "b": 13.559, "c": 15.561, "beta": 88.7}, "sites": [["N", "4e", 0.0357, 0.1507, 0.3696], ["H", "4e", 0.0274, 0.7239, 0.015], ["H", "4e", 0.0472, 0.5061, 0.267], ["H", "4e", 0.225, 0.7269, 0.3235], ["H", "4e", 0.3576, 0.0437, 0.257], ["H", "4e", 0.1587, 0.0915, 0.1644], ["H", "4e", 0.3397, 0.5481, 0.4553], ["H", "4e", 0.4502, 0.6352, 0.7338], ["Cu", "4e", 0.1644, 0.0289, 0.432], ["C", "4e", 0.0137, 0.652, 0.2163], ["C", "4e", 0.0769, 0.7268, 0.0831], ["C", "4e", 0.1228, 0.0692, 0.2313], ["C", "4e", 0.1888, 0.7284, 0.2547], ["C", "4e", 0.25, 0.6947, 0.6176], ["C", "4e", 0.3118, 0.6949, 0.7053], ["C", "4e", 0.3662, 0.6115, 0.5641], ["O", "4e", 0.2566, 0.6101, 0.4853], ["O", "4e", 0.4485, 0.0478, 0.9067], ["I", "4e", 0.3343, 0.0919, 0.5907]], "relaxed_in": "r²SCAN+rVV10", "starting_structure": "a measured one from the Crystallography Open Database"}, "ground_state": {"method": "r²SCAN+rVV10", "program": "dft", "energy_above_hull_meV_per_atom": 176, "magnetic_order": "none"}, "notes_on_the_results": {"notes": ["Every transition is moved up by 0.93 eV, which makes the least direct gap 1.97 eV, as in HSE06. That is also its band gap.", "The transition across r²SCAN+rVV10's least direct gap, at Γ, is forbidden or nearly so: its Kane energy 2|p|²/m is under 0.01 eV. The first transition at that point whose mean Kane energy is 1 eV or more lies 2.81 eV higher.", "Some polarisation reaches 1 per μm at 2.01 eV, and each has done so by 2.28 eV. But they don't all reach it at once until 2.59 eV.", "Up to 9 eV, the mean ε₂, smoothed by 0.1 eV, has 5 peaks, of which the lowest in energy and the most prominent are 0.83 at 3.1 eV, 4.0 at 5.5 eV, 4.5 at 6.9 eV and 3.2 at 8.8 eV.", "Light of 589 nm lies above the direct gap, so the index there is the real part of a complex one, which we haven't tested and which can change fast with the wavelength. The mean index rises by 0.0413 from 656 to 486 nm, for an Abbe number of 24.7, which doesn't count, since the crystal absorbs at or near those wavelengths.", "Sunlight (AM1.5G) offers 15.2 mA/cm² above the band gap of 1.97 eV, of which a film 500 nm thick on a mirror, with no reflection at its front, absorbs 11.7. With only the radiative loss of a perfect absorber with that gap, a film's efficiency would be 17.9%.", "Spin–orbit coupling, which is left out, narrows the least direct gap by 0.06 eV, and may move the onsets by as much.", "The remaining notes are on the crystal's structure and ground state.", "Its volume ends 6% smaller than in the measured structure from which it began. The calculation leaves out thermal and zero-point expansion."]}, "run_times": {"this_property": ["HSE06 single point with band energies (76 atoms, 10 k-points, bands at 6 k-points): 47 s on 32 vCPUs (AMD EPYC).", "r²SCAN+rVV10 single point with independent-particle optics (76 atoms, 24 k-points, 372 bands, k·p interpolation between the k-points): 77 s on 16 vCPUs (AMD EPYC).", "r²SCAN+rVV10 single point with independent-particle optics (76 atoms, 24 k-points, 1 k-point for the optics, 92 empty bands): 40 s on 16 vCPUs (AMD EPYC).", "Together these used 56 vCPU-minutes."]}}